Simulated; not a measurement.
{"formula": "Ag3InAl2Se6", "space_group": "I-4", "property": "large polarons", "method": {"name": "r²SCAN+rVV10, by Fröhlich's model and Feynman's solution of it, from the band masses, the Born charges and the vibrations at Γ, with the response to a field in r²SCAN", "program": "dft", "known_error": "In our tests on six simple semiconductors and halides, the electrons' coupling lay within 20% of the value that follows from measurements in five (listed by Devreese, arXiv:cond-mat/0004497) and was half of it in CuCl (whose measured phonon we took from memory), and holes, edges of d or f bands and compounds of Pb, Bi or Po weren't tested."}, "notes": ["Spin–orbit coupling is left out. Where an edge is made of the levels of In or Se, other than s levels, it can change that carrier's mass severalfold, and the other values change with the mass.", "Masses are in electron masses, at the polar phonons' energy from each band edge, and α is the Fröhlich coupling. The model leaves out short-range forces, which can trap a carrier whatever its α.", "Here k is in the reciprocal vectors of the cell that is given.", "The remaining notes are on the crystal's structure and ground state.", "r²SCAN+rVV10 puts Cu's and Ag's filled d levels too high, so such a compound's gap is typically 0.6 to 1.1 eV too narrow, and can close."], "caution": "Some of these results are doubtful; see the notes after them.", "values": {"electron_frohlich_coupling": 0.359, "electron_polaron_binding_meV": 9.9, "electron_polaron_mass_m_e": 0.15, "hole_frohlich_coupling": 0.803, "hole_polaron_binding_meV": 22, "hole_polaron_mass_m_e": 0.81, "mean_longitudinal_polar_phonon_meV": 27}, "structure": {"cell": {"a": 6.024, "c": 33.53}, "sites": [["Ag", "2a", 0, 0, 0], ["Ag", "2c", 0, 0.5, 0.25], ["Ag", "4e", 0, 0, 0.3365], ["Ag", "4f", 0, 0.5, 0.5792], ["In", "4e", 0, 0, 0.166], ["Al", "2b", 0, 0, 0.5], ["Al", "2d", 0, 0.5, 0.75], ["Al", "4f", 0, 0.5, 0.0804], ["Se", "8g", 0.2134, 0.2517, 0.4601], ["Se", "8g", 0.2269, 0.2609, 0.12], ["Se", "8g", 0.2319, 0.2677, 0.7902]], "relaxed_in": "r²SCAN+rVV10", "starting_structure": "a guess, made by putting other elements into another crystal's structure, and relaxing or resizing it with learned potentials"}, "ground_state": {"method": "r²SCAN+rVV10", "program": "dft", "energy_above_hull_meV_per_atom": 1, "magnetic_order": "none"}, "notes_on_the_results": {"notes": ["ε∞ is 6.67 and ε₀ is 9.18, and 1/ε∞ − 1/ε₀, as a mean over directions, is 0.0409. The longitudinal polar modes that screen most lie between 16 and 47 meV.", "Electrons, at Γ: the conductivity mass is 0.14, and α uses ⟨√m⟩² = 0.14. Summed over the polar modes, α is 0.36, and with a mean phonon of 27 meV the length √(ħ/2mω) is 31.3 Å. The polaron is bound by 9.9 meV, and its mass is 0.15.", "Holes, at Γ: the conductivity mass is 0.67, and α uses ⟨√m⟩² = 0.71. Summed over the polar modes, α is 0.80, and with a mean phonon of 27 meV the length √(ħ/2mω) is 14.1 Å. The polaron is bound by 22.0 meV, and its mass is 0.81. With the band's anisotropy, the coupling adds to the polaron's mass, to first order, as α = 1.09 would in a round band. By direction and band, the masses run from about 0.17 to 1.5 or more, so one mass stands for them only roughly. Another valley at a point near k = (0.2, 0, 1), 0.07 eV further from the gap, is left out.", "Each band within 0.12 eV of an edge is calculated out to 0.4 Å⁻¹ from it, and interpolated smoothly between the calculated directions. The conductivity mass is from the carriers' mean squared speed in those bands, by Boltzmann's weights. Their kT is set to two fifths of the phonons' energy, so that a parabolic band's current would be carried at that energy.", "For the coupling and the range of masses, a band is taken as a parabola in each direction, which understates α and the polaron's mass where it flattens further out. Where it doesn't reach the phonons' energy, the parabola is fitted where it comes nearest to that, and is rough. In the coupling, a split-off band counts by its Boltzmann factor at 300 K, or is left out if it's over 0.04 eV away and flat in some direction. A polaron's mass is the conductivity mass times the factor that Feynman's whole solution gives for the ellipsoid that best fits its band.", "The lowest vibration at Γ, at 18 cm⁻¹, is too near zero to tell whether the crystal would distort.", "With so narrow a calculated gap, ε∞ and a light band's mass can be far off, and the polarons' values with them."]}, "run_times": {"this_property": ["r²SCAN+rVV10 finite-difference Γ-point phonons with their ground state (24 atoms, 49 k-points): 15 min on 16 vCPUs (AMD EPYC).", "r²SCAN DFPT permittivity and Born charges with their ground state (24 atoms, 49 k-points, 200-point k-mesh for the density and further k-points of its own for the field's response): 12 min on 16 vCPUs (AMD EPYC).", "r²SCAN+rVV10 single point with band energies, 4 runs (24 atoms, 25 k-points): from 19 s (bands at 10 k-points) to 2.2 min (bands at 169 k-points) on 16 vCPUs, summing to 3.6 min.", "Together these used 8.0 vCPU-hours."]}}